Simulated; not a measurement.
{"formula": "Al2Si4O10(O2)", "space_group": "P-1", "property": "electric field gradients and quadrupole couplings", "method": {"name": "r²SCAN+rVV10", "program": "dft", "known_error": "In our tests on 74 crystals, 83 quadrupole couplings of various elements lay typically 10% from the measured ones, and within 25% four times in five, though small ones can be far off."}, "notes": ["The gradients are for atoms at rest. Vzz is the tensor's principal value of largest size. A coupling is the size of eQVzz/h, for the isotope's tabulated quadrupole moment Q (Stone, IAEA, INDC(NDS)-0833, 2021). A site's number counts its element's sites in the structure's order.", "The remaining notes are on the crystal's structure and ground state.", "The gap in r²SCAN+rVV10 is typically 20 to 30% too narrow, by our tests."], "caution": "Some of these results are doubtful; see the notes after them.", "structure": {"cell": {"a": 5.214, "b": 5.222, "c": 9.274, "alpha": 85.96, "beta": 79.53, "gamma": 60.08}, "sites": [["Al", "2i", 0.1857, 0.1854, -0.0002], ["Si", "2i", 0.2394, 0.5065, 0.7033], ["Si", "2i", 0.4151, 0.1499, 0.2978], ["O", "2i", 0.0569, 0.9217, 0.072], ["O", "2i", 0.0624, 0.2839, 0.3643], ["O", "2i", 0.1394, 0.4959, 0.8802], ["O", "2i", 0.3937, 0.174, 0.6367], ["O", "2i", 0.4724, 0.6288, 0.6655], ["O", "2i", 0.4591, 0.1028, 0.1205]], "relaxed_in": "r²SCAN+rVV10", "starting_structure": "a calculated one from the Alexandria database"}, "values": {"sites": {"Al": {"Vzz_1e21_V_per_m2": -0.85, "asymmetry": 0.95, "Vzz_axis": "at 33° to its shortest bond (to O)", "isotope": "27Al", "quadrupole_coupling_size_MHz": 3.0, "highest_NQR_line_MHz": 0.8}, "Si1": {"Vzz_1e21_V_per_m2": 1.03, "asymmetry": 0.24}, "Si2": {"Vzz_1e21_V_per_m2": 1.18, "asymmetry": 0.13}, "O1": {"Vzz_1e21_V_per_m2": 31.8, "asymmetry": 0.37, "isotope": "17O", "quadrupole_coupling_size_MHz": 19.7, "highest_NQR_line_MHz": 5.74}, "O2": {"Vzz_1e21_V_per_m2": 8.59, "asymmetry": 0.27, "isotope": "17O", "quadrupole_coupling_size_MHz": 5.32, "highest_NQR_line_MHz": 1.57}, "O3": {"Vzz_1e21_V_per_m2": -5.87, "asymmetry": 0.93, "isotope": "17O", "quadrupole_coupling_size_MHz": 3.63, "highest_NQR_line_MHz": 0.971}, "O4": {"Vzz_1e21_V_per_m2": 8.64, "asymmetry": 0.26, "isotope": "17O", "quadrupole_coupling_size_MHz": 5.35, "highest_NQR_line_MHz": 1.58}, "O5": {"Vzz_1e21_V_per_m2": 9.55, "asymmetry": 0.11, "isotope": "17O", "quadrupole_coupling_size_MHz": 5.91, "highest_NQR_line_MHz": 1.77}, "O6": {"Vzz_1e21_V_per_m2": -5.93, "asymmetry": 0.94, "isotope": "17O", "quadrupole_coupling_size_MHz": 3.67, "highest_NQR_line_MHz": 0.98}}}, "ground_state": {"method": "r²SCAN+rVV10", "program": "dft", "energy_above_hull_meV_per_atom": 82, "magnetic_order": "none"}, "notes_on_the_results": {"notes": ["By Löwdin's projections, Al's p orbital along the axis of Vzz holds 0.40 electrons, and the two across it 0.39 each on average. These counts move charge from anions to cations, so they compare only between sites with like neighbours, and to about 0.03 electron. In our tests an imbalance of under 0.2 electron followed the gradient poorly.", "Where the asymmetry is near 1, Vzz's sign and axis say little."]}, "run_times": {"this_property": ["r²SCAN+rVV10 single point with electric field gradients (18 atoms, 196 k-points): 9 s on 16 vCPUs (AMD EPYC).", "r²SCAN+rVV10 single point (18 atoms, 196 k-points): 11 s on 16 vCPUs (AMD EPYC).", "Together these used 5.3 vCPU-minutes."]}}